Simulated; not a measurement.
{"formula": "C3H8ClNO4", "space_group": "P2_1/c", "property": "orbital make-up of the electronic states", "method": {"name": "r²SCAN+rVV10, with Löwdin's projections of the states", "program": "our DFT code", "known_error": "In our tests on 61 crystals, our DFT code and VASP agreed within 0.05 eV on a centre and 1 point on a share nine times in ten, but another choice of orbitals often changes a share by 10 to 60% of itself, and typically moves a centre by 0.1 eV, or by 0.3 for an early metal's d and 0.7 for a metal's p."}, "notes": ["Our DFT code projects the states on free atoms' orbitals, made orthogonal by Löwdin's method, and our own script averages over energy, so counts and shares are approximate.", "A shell's centre is the mean energy of the middle 80% of its filled states, over all its element's atoms, and its marks are the means around their 10% and 90% points. Its count includes its share of the bonds, so a formally empty shell has one too.", "What a shell has below the lowest energy that is counted, as in the 2s bands of N, O and F, is left out, so its count can be short.", "Energies are from the valence-band top, and states are counted down to −12 eV. A shell may have gaps between its marks, so its centre is a mean and needn't be a level. Weight in a distant band can pull a mark far out, and the centre too.", "The shares of the highest filled and the lowest empty state are means over any states that are degenerate with them. Those within 0.3 eV can differ, since a flatter band nearby can outweigh that state.", "The remaining notes are on the crystal's structure and ground state.", "In a crystal of molecules, the gap in r²SCAN+rVV10 was typically 35 to 45% narrower than by G₀W₀ in our tests."], "caution": "Some of these results are doubtful; see the notes after them.", "structure": {"cell": {"a": 8.019, "b": 7.972, "c": 9.528, "beta": 100.31}, "sites": [["C", "4e", 0.0776, 0.227, 0.3168], ["C", "4e", 0.1158, 0.1602, 0.6996], ["C", "4e", 0.1473, 0.1558, 0.1947], ["H", "4e", 0.0532, 0.6992, 0.1784], ["H", "4e", 0.0115, 0.1108, 0.6228], ["H", "4e", 0.0678, 0.0786, 0.1169], ["H", "4e", 0.1622, 0.2335, 0.4187], ["H", "4e", 0.2245, 0.0778, 0.7244], ["H", "4e", 0.334, 0.5251, 0.7513], ["H", "4e", 0.3763, 0.1105, 0.1298], ["H", "4e", 0.3967, 0.1692, 0.2998], ["O", "4e", 0.2233, 0.6363, 0.495], ["O", "4e", 0.3228, 0.5828, 0.0183], ["O", "4e", 0.3541, 0.7434, 0.8154], ["O", "4e", 0.4816, 0.1906, 0.9597], ["N", "4e", 0.3249, 0.099, 0.2205], ["Cl", "4e", 0.3523, 0.7514, 0.4682]], "relaxed_in": "r²SCAN+rVV10", "starting_structure": "a measured one from the Crystallography Open Database"}, "values": {"filled_shells": {"C 2p": {"electrons_per_atom": 3.0, "centre_eV": -2.95, "lower_mark_eV": -7.8, "upper_mark_eV": -0.3}, "H 1s": {"electrons_per_atom": 0.6, "centre_eV": -5.28, "lower_mark_eV": -8.9, "upper_mark_eV": -1.5}, "O 2p": {"electrons_per_atom": 4.7, "centre_eV": -2.58, "lower_mark_eV": -7.3, "upper_mark_eV": -0.2}, "N 2p": {"electrons_per_atom": 4.0, "centre_eV": -6.8, "lower_mark_eV": -8.9, "upper_mark_eV": -3.4}, "Cl 3p": {"electrons_per_atom": 1.4, "centre_eV": -7.07, "lower_mark_eV": -7.6, "upper_mark_eV": -5.4}}, "shares_within_0.3_eV_of_the_valence_band_top_percent": {"O 2p": 79, "C 2p": 17, "H 1s": 2, "N 2p": 1, "the rest": 1}, "shares_within_0.3_eV_of_the_conduction_band_bottom_percent": {"H 1s": 30, "O 2p": 16, "C 2p": 5, "N 2p": 1, "the rest": 47}, "shares_of_the_highest_filled_state_percent": {"O 2p": 70, "C 2p": 25, "H 1s": 2, "N 2p": 2, "the rest": 1}, "shares_of_the_lowest_empty_state_percent": {"H 1s": 32, "O 2p": 13, "C 2p": 5, "N 2p": 1, "the rest": 49}}, "ground_state": {"method": "r²SCAN+rVV10", "program": "our DFT code", "energy_above_hull_meV_per_atom": 662, "magnetic_order": "none"}, "notes_on_the_results": {"notes": ["The rest of the states lies in shells that aren't named, such as most elements' outer s, or in no orbital, as between the atoms. At the conduction-band bottom it is so large that the named shells are a poor description.", "The remaining notes are on the crystal's structure and ground state.", "Its volume ends 9% smaller than in the measured structure from which it began. The calculation leaves out thermal and zero-point expansion."]}, "run_times": {"this_property": ["Our DFT code, r²SCAN+rVV10 single point with density of states (68 atoms, 48 k-points, 294-point k-mesh for the density of states): 2.7 min on 16 vCPUs (Intel Xeon)."]}}